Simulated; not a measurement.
{"formula": "B2TeO5", "space_group": "C2/c", "property": "spin–orbit splittings at the band edges", "method": {"name": "r²SCAN with spin–orbit coupling", "program": "dft", "known_error": "In our tests on 11 semiconductors with no atom heavier than tellurium, r²SCAN's split-off energies were typically 5% under the measured ones (in Carrier and Wei, arXiv:cond-mat/0403409), while its gaps are usually too narrow, and its spin splittings have had only one test against measurement (Sakano et al., arXiv:1205.3005)."}, "notes": ["The bands, and so the gap, were made self-consistent with spin–orbit coupling, with no atom moved.", "The crystal has an inversion, which with time reversal keeps every level twofold, so no band's spins are split.", "Coordinates of k are in the reciprocal axes of the conventional cell.", "The remaining notes are on the crystal's structure and ground state.", "The gap in r²SCAN+rVV10 is typically 20 to 30% too narrow, by our tests."], "caution": "The crystal's structure or ground state is in some doubt; see the notes after the results.", "values": {"r²SCAN_gap_without_the_coupling_eV": 4.02, "r²SCAN_gap_with_the_coupling_eV": 3.99, "valence_top_at": "near k = (0.67, 0, −0.54)", "conduction_bottom_at": "near k = (0.83, 0, −0.67)", "valence_spin_splitting_meV": 0, "valence_spin_splitting_coefficient_α_eV_Å": 0, "conduction_spin_splitting_meV": 0, "conduction_spin_splitting_coefficient_α_eV_Å": 0}, "structure": {"cell": {"a": 9.459, "b": 10.021, "c": 9.018, "beta": 102.92}, "sites": [["B", "8f", 0.1142, 0.2142, 0.1539], ["B", "8f", 0.1701, 0.4152, 1.0294], ["Te", "8f", 0.1855, 0.0879, 0.6383], ["O", "8f", 0.0771, 0.0857, 0.115], ["O", "8f", 0.0911, 0.3027, 0.0299], ["O", "8f", 0.1502, 0.4887, 0.897], ["O", "8f", 0.1735, 0.2564, 0.2972], ["O", "8f", 0.2235, 0.0407, 0.8509]], "relaxed_in": "r²SCAN+rVV10", "starting_structure": "a calculated one from the Materials Project"}, "ground_state": {"method": "r²SCAN+rVV10", "program": "dft", "energy_above_hull_meV_per_atom": 90, "magnetic_order": "none"}, "notes_on_the_results": {"notes": ["Without the coupling, neither edge is a threefold level that lies clear of the other bands, so no split-off energy is given.", "The remaining notes are on the crystal's structure and ground state.", "The crystal's relaxation moved far from the starting structure."]}, "run_times": {"this_property": ["r²SCAN single point (32 atoms, 24 k-points): 8 s on 4 vCPUs (AMD EPYC).", "r²SCAN single point (32 atoms, 100 k-points): 6 s on 16 vCPUs (AMD EPYC).", "r²SCAN single point with band energies, 3 runs (32 atoms, 24 k-points): from 7 s (bands at 45 k-points) to 15 s (bands at 80 k-points) on 16 vCPUs, summing to 36 s.", "r²SCAN+SOC single point with band energies (32 atoms, 24 k-points, with a search for the band edges over many further k-points): 24 s on 16 vCPUs (Intel Xeon).", "Together these used 18 vCPU-minutes."]}}